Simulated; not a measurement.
{"material": "amorphous SiO₂/largely crystalline HfO₂ with an oxide layer of 50% Sn and 50% Zr", "family": "dipole layers between amorphous silica and largely crystalline hafnia", "design": {"dopant": "Zr", "codopant": "Sn", "share": 50}, "added_cations_1e14_per_cm2": {"Sn": 3.63, "Zr": 3.63}, "method": "Learned potentials made this structure. NEP89 quenched the two films, and PET-MAD relaxed them, and then, with every mass set to 25 u, melted the middle of the stack at 5000 K, held it at 3200 K for 4.5 ps, cooled it to 1400 K in 9 ps and then to 100 K, and relaxed it. r²SCAN at 500 eV (PAW, Γ point, dipole correction) then relaxed it for up to 12 steps, towards 0.12 eV/Å. Atoms tagged 0 stayed where the potentials put them, and those tagged 2 moved as one body. The undoped stacks' and crystalline oxides' values were calculated beforehand in the DFT code, with the same PAW files. A threshold shift is the vacuum step of a blank, which is the same stack with a layer of HfO₂, less this stack's.", "check_against_measurements": "This method missed its check: for six elements, differences between mean shifts were 0.32 V off, where 0.25 was allowed and predicting no change gives 0.44. That supports a large change's direction, and not its size. The other quantities are unchecked. No measured shift was compared for Sn. No measured shift was compared for Zr.", "limits": "There is no silicon channel, gate metal or fixed charge, and the layer was put at the interface by hand. The potentials have no explicit long-range electrostatics. PET-MAD's energies favour large dipoles more than r²SCAN's do, so it probably exaggerates differences between layers. The slab's free faces can set its gap. The melt's height is fixed by an assumed volume for each oxide, which the added thickness mostly repeats.", "note": "This is one small glass. Its step scatters from glass to glass by 0.6 to 1.2 V, depending on the layer, so only the mean of many is a prediction. A state's shares are as the DFT code divides it among the atoms, and another division would give other shares.", "zero_of_the_shifts": "The blank only adds HfO₂ to HfO₂, which should shift nothing, yet its vacuum step lies 0.26 ± 0.05 V from that of the stack with no layer, for an unknown cause. So the zero of these shifts is unsure by about that much, and those from the blank were mostly more negative than the measured ones. This layer's mean shift is negative from the blank and positive from the stack with no layer, so the calculation doesn't show which way it moves a threshold.", "threshold_shift_of_all_cells_V": {"mean": -0.092, "standard_error": 0.066, "cells": 121, "mean_from_the_stack_with_no_layer": 0.193}, "r2SCAN": {"vacuum_step_hafnia_less_silica_eV": -1.295, "slab_gap_eV": 3.224, "highest_filled_state_shares": {"O": 0.95, "Si": 0.0, "Hf": 0.02, "Zr": 0.01, "Sn": 0.01}, "lowest_empty_state_shares": {"O": 0.57, "Si": 0.04, "Hf": 0.04, "Zr": 0.08, "Sn": 0.28}, "threshold_shift_V": -0.332, "largest_force_left_eV_per_angstrom": 1.067, "dopants": {"Sn": {"effective_coordination_number": 4.89, "oxygen_bond_angstrom": 2.024, "share_of_its_oxygens_on_Si": 0.5, "share_of_its_oxygens_on_Hf": 0.44}, "Zr": {"effective_coordination_number": 5.47, "oxygen_bond_angstrom": 2.076, "share_of_its_oxygens_on_Si": 0.27, "share_of_its_oxygens_on_Hf": 0.73}}, "Si_O_Si_bridges": 40, "oxygens_on_one_Si": 16, "O_O_bonds": 0}, "structure_from_the_learned_potentials": {"cell_angstrom": [10.5, 10.5, 29.0], "elements": "O O O Si O Si Si Si O O O O O O Si O Si Si O O O O O O Si O Si O O Si Si Si O Si O O O Si Si O O O O O O O O Si O O O Si O Si O O O O O O Si O Si O Si O Si O Si O Si O O O O O O O Hf O O O O O O Hf Hf Hf O Hf O Hf O O Hf O O O O O O O O O O Hf O O Hf O O O O Hf O Hf Hf O O O O Hf O Hf O O Hf O O O Hf Hf O O Hf Hf Hf Hf O Hf Hf O O Hf O O Zr Sn Zr Sn O O O O O Zr O O Sn O O O Zr Sn O O O O", "tags": "101000111111111001111000110001010101111100111011101011100000001001110000112112112122122211111222121211211222112211112222212112211111212222212221111111111111111111111111", "positions_angstrom": [[6.001, 9.708, 9.751], [4.009, 0.845, 5.682], [1.13, 1.733, 12.271], [4.506, 9.771, 5.796], [3.148, 3.468, 6.149], [2.521, 4.906, 6.745], [4.14, 4.808, 9.478], [9.006, 2.986, 9.228], [7.73, 0.345, 11.372], [7.877, 5.556, 11.251], [9.945, 3.135, 13.354], [7.877, 7.889, 12.798], [3.859, 6.082, 10.398], [5.946, 7.419, 11.319], [2.009, 3.218, 16.928], [4.399, 2.02, 8.042], [7.486, 9.611, 5.988], [4.075, 1.94, 9.673], [5.726, 9.726, 12.378], [2.768, 1.044, 10.074], [9.006, 1.196, 14.831], [7.993, 0.663, 5.847], [10.472, 0.589, 6.231], [8.596, 8.468, 5.574], [6.196, 0.7, 11.74], [5.78, 4.702, 9.599], [9.773, 7.464, 6.129], [3.448, 8.718, 5.085], [9.188, 4.302, 8.259], [2.266, 0.664, 11.565], [3.411, 1.947, 6.744], [6.836, 4.381, 10.799], [0.634, 7.739, 5.24], [0.295, 3.158, 11.909], [2.069, 1.305, 7.402], [1.579, 9.712, 11.575], [2.062, 7.128, 12.114], [8.486, 6.355, 12.541], [1.001, 6.026, 12.621], [7.689, 3.164, 10.146], [2.666, 6.396, 6.037], [0.243, 10.16, 8.627], [10.041, 6.568, 12.192], [3.574, 3.432, 10.082], [1.164, 4.527, 11.948], [9.349, 5.873, 6.057], [5.328, 1.537, 10.629], [2.093, 8.284, 10.967], [1.056, 7.896, 9.804], [8.902, 1.745, 8.125], [3.481, 0.75, 12.567], [9.834, 4.478, 6.77], [3.601, 8.52, 10.401], [5.881, 3.12, 13.558], [10.17, 2.92, 10.425], [1.863, 9.152, 6.925], [10.144, 7.732, 7.706], [6.03, 9.548, 5.215], [9.42, 3.087, 5.965], [0.948, 4.583, 6.919], [9.185, 1.55, 6.525], [3.348, 5.159, 8.103], [4.789, 7.4, 10.206], [7.209, 9.273, 7.551], [2.166, 7.961, 5.811], [3.202, 2.396, 17.681], [10.308, 8.617, 9.054], [6.112, 3.986, 12.215], [1.078, 0.036, 7.287], [4.611, 9.432, 7.394], [5.838, 8.989, 8.349], [5.655, 7.423, 8.737], [0.731, 0.916, 20.194], [0.384, 9.754, 14.527], [1.692, 4.348, 23.862], [10.208, 8.191, 16.58], [9.828, 5.183, 16.378], [4.131, 0.839, 23.912], [0.482, 1.396, 14.521], [7.921, 4.755, 19.047], [1.727, 2.601, 21.906], [7.037, 3.282, 14.735], [1.691, 0.848, 23.859], [6.944, 7.842, 23.863], [6.07, 0.841, 20.084], [5.569, 4.342, 22.389], [0.32, 4.344, 22.387], [8.237, 6.091, 23.487], [0.356, 6.196, 18.362], [7.035, 2.847, 19.763], [8.952, 2.419, 19.28], [1.877, 6.033, 19.834], [5.793, 7.909, 20.351], [4.134, 4.341, 23.913], [5.568, 0.84, 22.39], [9.382, 0.844, 23.915], [0.457, 7.819, 20.334], [1.729, 9.592, 21.905], [5.322, 1.081, 16.155], [9.384, 4.343, 23.912], [8.959, 9.809, 19.495], [0.328, 0.672, 16.634], [9.7, 2.596, 22.097], [2.986, 4.398, 19.838], [7.285, 9.688, 15.024], [8.235, 9.59, 23.488], [9.705, 9.596, 22.099], [4.452, 2.59, 22.099], [6.957, 9.424, 19.695], [0.404, 4.341, 20.209], [6.979, 6.093, 21.904], [9.703, 6.093, 22.093], [3.306, 9.904, 17.603], [4.647, 8.105, 16.82], [2.941, 7.748, 19.628], [9.697, 4.259, 18.344], [8.234, 2.593, 23.49], [4.454, 9.59, 22.097], [6.98, 9.587, 21.906], [6.943, 4.345, 23.86], [1.693, 7.841, 23.856], [4.71, 0.899, 18.16], [1.73, 6.089, 21.9], [9.831, 8.043, 18.713], [2.376, 0.617, 15.15], [4.454, 6.09, 22.097], [0.318, 0.846, 22.389], [6.143, 1.536, 13.157], [5.748, 9.538, 18.061], [5.754, 4.332, 20.273], [2.247, 9.586, 19.831], [2.123, 2.634, 19.83], [9.385, 7.841, 23.909], [3.331, 0.883, 19.815], [0.321, 7.842, 22.384], [5.572, 7.84, 22.39], [2.985, 6.09, 23.485], [2.984, 2.592, 23.488], [4.134, 7.84, 23.913], [6.399, 6.159, 19.484], [2.985, 9.589, 23.487], [6.977, 2.591, 21.907], [6.941, 0.841, 23.86], [1.676, 9.617, 16.383], [2.562, 7.709, 16.381], [5.232, 6.603, 17.998], [1.086, 6.264, 16.168], [7.386, 8.89, 10.993], [7.294, 1.578, 16.188], [8.917, 4.071, 14.955], [8.735, 3.046, 16.737], [6.346, 2.263, 18.001], [8.277, 5.615, 13.939], [1.287, 2.935, 15.515], [0.858, 9.519, 18.382], [9.974, 0.853, 18.494], [7.919, 7.534, 18.965], [2.226, 4.826, 16.971], [9.152, 9.688, 15.532], [8.997, 8.511, 9.967], [5.743, 7.206, 15.388], [8.356, 0.17, 17.227], [4.182, 0.871, 14.415], [6.08, 8.507, 13.958], [0.841, 2.851, 18.129], [1.077, 5.93, 14.235], [4.448, 2.989, 14.236], [4.49, 9.375, 14.93]]}, "structure_after_r2SCAN": {"cell_angstrom": [10.5, 10.5, 29.0], "elements": "O O O Si O Si Si Si O O O O O O Si O Si Si O O O O O O Si O Si O O Si Si Si O Si O O O Si Si O O O O O O O O Si O O O Si O Si O O O O O O Si O Si O Si O Si O Si O Si O O O O O O O Hf O O O O O O Hf Hf Hf O Hf O Hf O O Hf O O O O O O O O O O Hf O O Hf O O O O Hf O Hf Hf O O O O Hf O Hf O O Hf O O O Hf Hf O O Hf Hf Hf Hf O Hf Hf O O Hf O O Zr Sn Zr Sn O O O O O Zr O O Sn O O O Zr Sn O O O O", "tags": "101000111111111001111000110001010101111100111011101011100000001001110000112112112122122211111222121211211222112211112222212112211111212222212221111111111111111111111111", "positions_angstrom": [[6.026, 9.71, 9.746], [4.009, 0.845, 5.682], [1.222, 1.754, 12.105], [4.506, 9.771, 5.796], [3.148, 3.468, 6.149], [2.521, 4.906, 6.745], [4.164, 4.811, 9.442], [9.021, 2.984, 9.2], [7.911, 0.686, 11.062], [7.762, 5.825, 10.818], [9.963, 3.194, 13.084], [8.132, 8.042, 12.411], [3.994, 6.06, 10.424], [5.782, 7.62, 11.559], [2.128, 3.334, 16.462], [4.399, 2.02, 8.042], [7.486, 9.611, 5.988], [4.101, 1.986, 9.641], [6.094, 10.041, 12.3], [2.803, 1.046, 9.933], [8.858, 1.028, 14.317], [7.993, 0.663, 5.847], [10.472, 0.589, 6.231], [8.596, 8.468, 5.574], [6.409, 0.998, 11.598], [5.79, 4.648, 9.359], [9.773, 7.464, 6.129], [3.448, 8.718, 5.085], [9.188, 4.302, 8.259], [2.338, 0.674, 11.43], [3.411, 1.947, 6.744], [6.836, 4.509, 10.593], [0.634, 7.739, 5.24], [0.413, 3.167, 11.713], [2.069, 1.305, 7.402], [1.623, 9.737, 11.491], [2.113, 7.153, 12.031], [8.584, 6.502, 12.056], [1.029, 5.985, 12.32], [7.761, 3.25, 10.175], [2.666, 6.396, 6.037], [0.243, 10.16, 8.627], [10.133, 6.428, 11.636], [3.581, 3.459, 10.087], [1.338, 4.491, 11.716], [9.349, 5.873, 6.057], [5.44, 1.67, 10.485], [2.128, 8.312, 10.892], [1.128, 7.892, 9.719], [8.902, 1.745, 8.125], [3.663, 0.777, 12.274], [9.834, 4.478, 6.77], [3.622, 8.54, 10.316], [5.898, 3.394, 13.378], [10.265, 2.885, 10.267], [1.863, 9.152, 6.925], [10.144, 7.732, 7.706], [6.03, 9.548, 5.215], [9.42, 3.087, 5.965], [0.948, 4.583, 6.919], [9.185, 1.55, 6.525], [3.348, 5.159, 8.103], [4.824, 7.438, 10.252], [7.209, 9.273, 7.551], [2.166, 7.961, 5.811], [3.335, 2.493, 17.159], [10.373, 8.617, 9.012], [6.091, 4.262, 12.027], [1.078, 0.036, 7.287], [4.611, 9.432, 7.394], [5.838, 8.989, 8.349], [5.655, 7.423, 8.737], [0.835, 1.066, 19.708], [0.338, 9.801, 14.178], [1.831, 4.5, 23.37], [10.255, 8.268, 16.177], [9.772, 5.402, 16.057], [4.27, 0.991, 23.42], [0.412, 1.474, 14.26], [8.019, 4.863, 18.547], [1.866, 2.754, 21.414], [7.07, 3.607, 14.537], [1.83, 1.0, 23.367], [7.083, 7.995, 23.371], [6.181, 0.98, 19.605], [5.708, 4.494, 21.897], [0.459, 4.497, 21.895], [8.376, 6.244, 22.995], [0.476, 6.329, 17.931], [7.136, 2.997, 19.278], [9.052, 2.549, 18.818], [2.026, 6.153, 19.354], [5.898, 8.04, 19.866], [4.273, 4.493, 23.421], [5.707, 0.993, 21.898], [9.52, 0.996, 23.423], [0.626, 7.99, 19.85], [1.868, 9.745, 21.413], [5.518, 1.097, 15.718], [9.523, 4.495, 23.421], [9.063, 9.938, 19.035], [0.398, 0.839, 16.218], [9.839, 2.748, 21.605], [3.095, 4.503, 19.358], [7.23, 8.958, 14.871], [8.374, 9.743, 22.996], [9.844, 9.748, 21.607], [4.591, 2.743, 21.608], [7.054, 9.541, 19.206], [0.51, 4.505, 19.739], [7.118, 6.246, 21.412], [9.842, 6.246, 21.602], [3.356, 10.036, 17.118], [4.646, 8.169, 16.34], [3.074, 7.867, 19.071], [9.825, 4.377, 17.935], [8.373, 2.745, 22.998], [4.592, 9.742, 21.605], [7.119, 9.74, 21.414], [7.082, 4.497, 23.368], [1.832, 7.994, 23.364], [4.837, 0.986, 17.712], [1.868, 6.242, 21.409], [9.927, 8.171, 18.269], [2.355, 0.672, 14.66], [4.593, 6.243, 21.605], [0.456, 0.999, 21.898], [6.333, 1.848, 12.975], [5.792, 9.646, 17.635], [5.864, 4.478, 19.789], [2.35, 9.69, 19.323], [2.257, 2.726, 19.349], [9.524, 7.993, 23.417], [3.443, 0.994, 19.345], [0.459, 7.994, 21.893], [5.711, 7.992, 21.898], [3.123, 6.242, 22.993], [3.122, 2.745, 22.996], [4.272, 7.992, 23.421], [6.513, 6.292, 18.993], [3.124, 9.742, 22.995], [7.116, 2.744, 21.415], [7.079, 0.994, 23.368], [1.682, 9.705, 15.93], [2.56, 7.812, 15.954], [5.373, 6.713, 17.505], [1.124, 6.378, 15.811], [7.58, 9.22, 10.892], [7.433, 1.741, 15.748], [8.997, 4.332, 14.576], [9.028, 3.066, 16.214], [6.442, 2.411, 17.532], [8.332, 5.757, 13.451], [1.389, 3.05, 15.067], [0.925, 9.656, 17.915], [10.043, 0.972, 18.036], [8.026, 7.668, 18.522], [2.305, 4.95, 16.54], [9.041, 9.58, 15.041], [9.059, 8.538, 9.894], [5.28, 7.038, 14.798], [8.408, 0.229, 16.742], [4.228, 0.98, 14.138], [5.9, 8.332, 13.46], [0.977, 2.983, 17.68], [0.836, 5.874, 13.918], [4.455, 3.12, 13.987], [4.517, 9.455, 14.526]]}, "run_times": ["melt and quench of 2 cells with the learned potential PET-MAD, 64 runs (168 atoms): 2,034 to 7,077 s each on 4 vCPUs (AMD EPYC, Intel Xeon).", "r²SCAN relaxation, 127 runs (168 atoms): 129 to 1,223 s each on 16 vCPUs (AMD EPYC, Intel Xeon).", "HSE06 single point, 4 runs (168 atoms): 592 to 696 s each on 16 vCPUs (AMD EPYC, Intel Xeon)."]}